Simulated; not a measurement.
{"formula": "C6H2O2Cl4·3H2O", "space_group": "P-1", "property": "Bader charges", "method": {"name": "r²SCAN+rVV10, with Bader's analysis of the density", "program": "our DFT code", "known_error": "In our tests on over 100 crystals, our DFT code's and VASP's mean charges of an element differed by 0.01 e in the median, and by about 0.3 e at most, in perchlorates, where our DFT code's match a calculation with all the electrons."}, "notes": ["Sites are numbered by element in the order of the structure's list, and are given only where an element's atoms differ by 0.05 e or more.", "A Bader charge is not an oxidation state: in a salt it's usually smaller, and in an alloy it also counts how the atoms share the space.", "Our own script averages the atoms' charges, and gives any maximum of the density on a bond between two like atoms of a non-metal or metalloid to those atoms.", "The remaining notes are on the crystal's structure and ground state.", "In a crystal of molecules, the gap in r²SCAN+rVV10 was typically 35 to 45% narrower than by G₀W₀ in our tests."], "values": {"mean_charges_e": {"C": 0.32, "H": 0.64, "O": -1.24, "Cl": -0.2}, "charges_of_unlike_sites_e": {"C1": 0.68, "C2": 0.67, "C3": 0.12, "C4": 0.13, "C5": 0.17, "C6": 0.15, "H1": 0.66, "H2": 0.67, "H3": 0.63, "H4": 0.64, "H5": 0.64, "H6": 0.64, "H7": 0.64, "H8": 0.59}, "mean_basin_volumes_Å3": {"C": 8.0, "H": 1.8, "O": 16.9, "Cl": 27.1}}, "structure": {"cell": {"a": 6.543, "b": 9.425, "c": 9.42, "alpha": 108.59, "beta": 110.34, "gamma": 91.13}, "sites": [["C", "2i", 0.1547, 0.3014, 0.3404], ["C", "2i", 0.1671, 0.4507, 0.3414], ["C", "2i", 0.23, 0.276, 0.4867], ["C", "2i", 0.2492, 0.57, 0.4891], ["C", "2i", 0.3108, 0.3953, 0.6345], ["C", "2i", 0.3197, 0.5435, 0.6352], ["H", "2i", -0.02, 0.1047, 0.1906], ["H", "2i", 0.0459, 0.3875, 0.1046], ["H", "2i", 0.0878, 0.6646, 0.1543], ["H", "2i", 0.1408, 0.1383, 0.8939], ["H", "2i", 0.1809, 0.7924, 0.1089], ["H", "2i", 0.3342, 0.0543, 0.854], ["H", "2i", 0.3155, 0.9968, 0.0647], ["H", "2i", 0.391, 0.0227, 0.2466], ["O", "2i", 0.0472, 0.726, 0.0859], ["O", "2i", 0.0779, 0.1901, 0.1956], ["O", "2i", 0.1001, 0.4806, 0.2042], ["O", "2i", 0.2107, 0.0465, 0.8885], ["O", "2i", 0.3841, 0.9493, 0.1457], ["Cl", "2i", 0.2231, 0.0913, 0.4799], ["Cl", "2i", 0.2575, 0.7515, 0.4858], ["Cl", "2i", 0.4005, 0.3602, 0.8121], ["Cl", "2i", 0.4194, 0.6928, 0.8148]], "relaxed_in": "r²SCAN+rVV10", "starting_structure": "a measured one from the Crystallography Open Database"}, "ground_state": {"method": "r²SCAN+rVV10", "program": "our DFT code", "energy_above_hull_meV_per_atom": 156, "magnetic_order": "none"}, "run_times": {"this_property": ["Our DFT code, r²SCAN+rVV10 single point with Bader charges (46 atoms, 80 k-points): 25 s on 16 vCPUs (AMD EPYC)."]}}